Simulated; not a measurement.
{"formula": "ScCoAs", "space_group": "Pnma", "property": "Bader charges", "method": {"name": "r²SCAN, with Bader's analysis of the density", "program": "our DFT code", "known_error": "In our tests on over 100 crystals, our DFT code's and VASP's mean charges of an element differed by 0.01 e in the median, and by about 0.3 e at most, in perchlorates, where our DFT code's match a calculation with all the electrons."}, "notes": ["A Bader charge is not an oxidation state: in a salt it's usually smaller, and in an alloy it also counts how the atoms share the space.", "Our own script averages the atoms' charges, and gives any maximum of the density on a bond between two like atoms of a non-metal or metalloid to those atoms.", "Electrons between the atoms, as in an electride, count as an atom's unless the density has a maximum there.", "The remaining notes are on the crystal's structure and ground state.", "r²SCAN puts the magnetic metals Cr, Fe and Co too low in energy beside many of their compounds, so one that has been made can seem unstable, most of all where that element is among its competing phases.", "r²SCAN can give a metal moments that are too large, or that the real one lacks, and can choose the wrong order."], "values": {"mean_charges_e": {"Sc": 1.54, "Co": -0.28, "As": -1.26}, "mean_basin_volumes_Å3": {"Sc": 10.7, "Co": 13.8, "As": 20.7}}, "structure": {"cell": {"a": 6.449, "b": 3.944, "c": 7.106}, "sites": [["Sc", "4c", 0.0086, 0.25, 0.1933], ["Co", "4c", 0.1499, 0.25, 0.5611], ["As", "4c", 0.2764, 0.25, 0.8862]], "relaxed_in": "r²SCAN", "starting_structure": "a calculated one from the Open Quantum Materials Database"}, "ground_state": {"method": "r²SCAN", "program": "our DFT code", "energy_above_hull_meV_per_atom": 133, "magnetic_order": "ferromagnetic"}, "run_times": {"this_property": ["Our DFT code, r²SCAN single point with Bader charges (12 atoms, 480 k-points, spin-polarised): 46 s on 16 vCPUs (AMD EPYC)."]}}